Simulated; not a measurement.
{"formula": "HgCdSe2", "space_group": "Pmn2_1", "property": "Seebeck coefficient against doping and temperature", "of": {"carriers": "electrons"}, "method": {"name": "Boltzmann equation at a constant relaxation time, on r²SCAN's bands with spin–orbit coupling and without rVV10", "program": "The DFT code and BoltzTraP2 26.3.1", "known_error": "In our tests on six undoped semimetals at 300 K, it had the wrong sign in four, and missed the measured coefficients by 9 to 177 μV/K. In later tests with the DFT code on ScAs and WSi₂, whose bands overlap by over 1 eV, it had the right signs, and missed their small coefficients by up to 7 μV/K. In our tests on 18 doped crystals with gaps under 1 eV in r²SCAN, it missed 76 measured coefficients by 24 μV/K in the median, and nine in ten by under 100."}, "notes": ["BoltzTraP2 interpolated the bands from 85 k-points that symmetry leaves distinct, and misses further points near the edges by about 2 meV.", "The undoped values hang on the gap, and the coefficient above all on the assumption that electrons and holes have the same relaxation time.", "Each mass is that of one parabolic band with as many electrons and the same conductivity or Seebeck coefficient. Those are of the electrons alone, and count the undoped crystal's own among them.", "The values without an axis are for grains of all orientations side by side.", "While one sign of carrier conducts, the coefficient depends on how the relaxation time changes with energy, and not on its length. The second set of values has scattering in proportion to the density of states, which in doped crystals missed measurements by more, nearly always falling short, and sometimes had the wrong sign.", "Doping only moves the Fermi level in the static crystal's bands, which is crude at 10²¹ per cm³. Phonon drag and polarons are left out, and whether the crystal can be so doped or so heated isn't calculated.", "The remaining notes are on the crystal's structure and ground state.", "The ground state's two gaps alone don't show whether spin–orbit coupling has inverted the bands."], "caution": "Some of these results are doubtful; see the notes after them.", "structure": {"cell": {"a": 4.334, "b": 7.478, "c": 7.086}, "sites": [["Hg", "2a", 0, 0.085, 0], ["Cd", "2a", 0, 0.4171, 0.4987], ["Se", "2a", 0, 0.0841, 0.6236], ["Se", "2a", 0, 0.4206, 0.1254]], "relaxed_in": "r²SCAN+rVV10", "starting_structure": "a calculated one from the Alexandria database"}, "values": {"net_doping_per_cm3": [1e+18, 1e+19, 1e+20, 1e+21], "seebeck_coefficient_microvolt_per_K": {"300 K": [-97, -40, null, null], "600 K": [-125, -80, null, null], "900 K": [-109, -108, null, null]}, "seebeck_coefficient_with_scattering_by_density_of_states_microvolt_per_K": {"300 K": [-31, -3, null, null], "600 K": [-57, -9, null, null], "900 K": [-51, -23, null, null]}, "seebeck_coefficient_by_axis_microvolt_per_K": {"a": {"300 K": [-94, -39, null, null], "600 K": [-120, -78, null, null], "900 K": [-102, -105, null, null]}, "b": {"300 K": [-97, -40, null, null], "600 K": [-126, -79, null, null], "900 K": [-111, -107, null, null]}, "c": {"300 K": [-100, -41, null, null], "600 K": [-131, -82, null, null], "900 K": [-113, -110, null, null]}}, "conductivity_over_relaxation_time_1e18_per_ohm_m_s": {"300 K": [0.58, 3.1, null, null], "600 K": [0.83, 2.9, null, null], "900 K": [1.7, 3.0, null, null]}, "conductivity_over_relaxation_time_by_axis_1e18_per_ohm_m_s": {"a": {"300 K": [0.64, 3.2, null, null], "600 K": [0.9, 3.1, null, null], "900 K": [1.8, 3.1, null, null]}, "b": {"300 K": [0.56, 3.0, null, null], "600 K": [0.8, 2.8, null, null], "900 K": [1.6, 2.9, null, null]}, "c": {"300 K": [0.53, 3.0, null, null], "600 K": [0.78, 2.9, null, null], "900 K": [1.6, 2.9, null, null]}}, "undoped_seebeck_coefficient_microvolt_per_K": {"300 K": -178, "600 K": -121, "900 K": -105}, "undoped_seebeck_coefficient_with_scattering_by_density_of_states_microvolt_per_K": {"300 K": -148, "600 K": -73, "900 K": -55}, "undoped_seebeck_coefficient_by_axis_microvolt_per_K": {"a": {"300 K": -167, "600 K": -114, "900 K": -98}, "b": {"300 K": -183, "600 K": -124, "900 K": -108}, "c": {"300 K": -188, "600 K": -128, "900 K": -109}}, "undoped_conductivity_over_relaxation_time_1e18_per_ohm_m_s": {"300 K": 0.1, "600 K": 0.66, "900 K": 1.6}, "undoped_conductivity_over_relaxation_time_by_axis_1e18_per_ohm_m_s": {"a": {"300 K": 0.12, "600 K": 0.72, "900 K": 1.7}, "b": {"300 K": 0.1, "600 K": 0.64, "900 K": 1.5}, "c": {"300 K": 0.093, "600 K": 0.62, "900 K": 1.5}}, "undoped_carriers_of_each_sign_per_cm3": {"300 K": 1.3e+17, "600 K": 1.4e+18, "900 K": 4.5e+18}, "fermi_level_above_the_conduction_band_bottom_eV": {"300 K": [0.1, 0.3, null, null], "600 K": [0.11, 0.28, null, null], "900 K": [0.16, 0.27, null, null]}, "conductivity_mass_in_electron_masses": {"300 K": [0.049, 0.092, null, null], "600 K": [0.065, 0.096, null, null], "900 K": [0.089, 0.11, null, null]}, "seebeck_mass_in_electron_masses": {"300 K": [0.035, 0.063, null, null], "600 K": [0.045, 0.065, null, null], "900 K": [0.059, 0.07, null, null]}, "highest_power_factor_over_relaxation_time_1e10_W_per_m_K2_s": {"300 K": 0.55, "600 K": 1.9, "900 K": 3.9}, "doping_at_that_power_factor_per_cm3": {"300 K": 6e+17, "600 K": 1e+19, "900 K": 3e+19}, "seebeck_coefficient_at_that_power_factor_microvolt_per_K": {"300 K": -117, "600 K": -78, "900 K": -78}, "with_a_coefficient_of_at_least_100_microvolt_per_K": {"highest_power_factor_over_relaxation_time_1e10_W_per_m_K2_s": {"600 K": 1.8, "900 K": 3.6}, "doping_at_that_power_factor_per_cm3": {"600 K": 5e+18, "900 K": 1e+19}, "seebeck_coefficient_at_that_power_factor_microvolt_per_K": {"600 K": -100, "900 K": -101}}, "gap_of_these_bands_eV": 0.11}, "ground_state": {"method": "r²SCAN+rVV10", "program": "dft", "energy_above_hull_meV_per_atom": 18, "magnetic_order": "none"}, "notes_on_the_results": {"notes": ["The undoped crystal's own electrons and holes change the coefficient by 10 μV/K or more up to 10¹⁸ per cm³ at 600 K and up to 10¹⁹ at 900 K, and the second set's often at heavier doping and lower temperature too. Those values hang on the gap, and on giving electrons and holes the same relaxation time. r²SCAN usually makes a gap too narrow. HSE06 gives these bands a gap of 0.56 eV.", "The bands have a gap of 0.11 eV, against a gap of 0.19 eV without spin–orbit coupling. A narrow gap or an overlap can change much with the method, and these results with it.", "Within 0.3 eV of their bottom, the conduction bands have minima at Γ (one valley).", "A null Seebeck coefficient at one doping is where the Fermi level would lie over 0.5 eV beyond the gap, which wasn't calculated.", "The highest power factor is sought among the dopings of 10¹⁷ to 10²¹ per cm³ that give the coefficient the carriers' own sign, and leave the Fermi level within 0.5 eV of the gap. At 600 and 900 K its coefficient is under 100 μV/K in size, so the carriers' own conduction of heat would leave a poor thermoelectric.", "The remaining notes are on the crystal's structure and ground state.", "In r²SCAN+rVV10, a gap as narrow as this crystal's is often half the real one, or less."]}, "run_times": {"this_property": ["r²SCAN single point, 2 runs (8 atoms): 14 s (54 k-points) and 26 s (168 k-points) on 4 vCPUs (AMD EPYC).", "r²SCAN single point with band energies (8 atoms, 90 k-points, bands at 120 k-points): 16 s on 16 vCPUs (AMD EPYC).", "r²SCAN single point with band energies (8 atoms, 90 k-points, bands at 4 k-points): 16 s on 4 vCPUs (AMD EPYC).", "r²SCAN+SOC single point with band energies, 4 runs (8 atoms, 90 k-points): from 17 s (bands at 4 k-points) to 31 s (bands at 52 k-points) on 16 vCPUs (AMD EPYC), summing to 1.7 min.", "BoltzTraP2, band interpolation and Boltzmann transport (8 atoms, 14 bands, 85 irreducible k-points): 9 s on 4 vCPUs (AMD EPYC).", "BoltzTraP2, band interpolation and search for valleys (8 atoms, 14 bands, 85 irreducible k-points): 8 s on 4 vCPUs (AMD EPYC).", "Together these used 36 vCPU-minutes."]}}